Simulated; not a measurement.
{"formula": "BaLu2O4", "space_group": "Pnma", "property": "point defect", "of": {"defect": "interstitial Lu"}, "method": {"name": "DD-RSH-CAM supercell at one k-point, with the atoms relaxed from where r²SCAN left them after a search in PBEsol, and corrected for its size, with r²SCAN's changes of energy in a larger supercell of 168 atoms", "program": "VASP 6.6.1, with our DFT code for the band gap and the permittivities, and pydefect 0.10.1 for the correction", "known_error": "This sort of defect wasn't checked systematically, but donors' levels deeper than 0.1 eV were 0.4 eV from measured ones on average, and anion vacancies' 0.2 eV; those tests had no larger supercell and no relaxation in the hybrid."}, "notes": ["Charges from +3 to +1 were calculated, in a supercell of 84 atoms whose images lie 10.1 Å apart. There, at one mean-value k-point, away from Γ, VASP relaxed 32 defect structures with PBEsol, and then, with r²SCAN, the best at each charge that the defect held. A relaxation stops, often at its first step in the second functional, once it is predicted to gain under 4 meV more in the first or 8 meV in the second, and that gain is counted. One that runs out of steps may have up to 50 meV left. The size correction (after Kumagai and Oba) uses a static permittivity of 16.3 to 18.8 by axis.", "Each charge's spin was chosen at a k-point that splits degenerate levels, and in PBEsol unless another came close there, so a higher one may be the true one. Only its likeliest places were calculated, so a lower one may have been missed. Only the nearest neighbours are listed, so longer bonds may be left out.", "In our tests on nine oxides of Zn, Cd or main-group metals, DD-RSH-CAM's gap was always wider than the measured one, by 0.7 eV on average. So this gap may be too wide, and levels may lie nearer one edge or both than is given.", "The remaining notes are on the crystal's structure and ground state.", "The gap in r²SCAN is typically 20 to 30% too narrow, by our tests."], "caution": "Some of these results are doubtful; see the notes after them.", "values": {"host_band_gap_eV": 6.05, "stable_charges": [3, 2, 1, 0], "further_charges_may_be_stable": true, "transition_levels": [{"charges": "+3/+2", "above_valence_band_eV": 5.34, "below_conduction_band_eV": 0.72}, {"charges": "+2/+1", "above_valence_band_eV": null, "below_conduction_band_eV": null}, {"charges": "+1/0", "above_valence_band_eV": null, "below_conduction_band_eV": null}], "capture_of_a_carrier": {"charge_before": 2, "captures": "hole", "zero_phonon_line_eV": 5.34, "relaxation_energy_eV": 0.6, "mean_phonon_energy_meV": 54, "huang_rhys_factor": 11.1, "classical_barrier_to_nonradiative_capture_eV": 9.33, "emission_peak_if_radiative_eV": 4.74, "emission_width_at_300_K_eV": 0.48}}, "structure": {"cell": {"a": 10.299, "b": 3.379, "c": 11.93}, "sites": [["Ba", "4c", 0.2463, 0.25, 0.1499], ["Lu", "4c", 0.0724, 0.25, 0.3897], ["Lu", "4c", 0.0782, 0.25, 0.8921], ["O", "4c", 0.07, 0.25, 0.5738], ["O", "4c", 0.2908, 0.25, 0.8461], ["O", "4c", 0.3866, 0.25, 0.5179], ["O", "4c", 0.4804, 0.25, 0.2825]], "relaxed_in": "r²SCAN", "starting_structure": "a calculated one from the Materials Project"}, "ground_state": {"method": "r²SCAN", "program": "our DFT code", "energy_above_hull_meV_per_atom": 0, "magnetic_order": "none"}, "notes_on_the_results": {"notes": ["VASP then relaxed the perfect cell and four of the defect's structures in DD-RSH-CAM, on the same lattice. The perfect cell's atoms moved by up to 0.03 Å, which gained 0.05 eV, and the defect's structures were given the same moves beforehand. The valence-band top is the perfect cell's highest level, moved by r²SCAN's step from its k-point to the true top. The gap of 6.05 eV is DD-RSH-CAM's by our DFT code on r²SCAN's structure, plus the 0.03 eV by which relaxing widened it at the cell's k-point. DD-RSH-CAM's share of exact exchange falls from 100% at short range to 24% at long range, which is the inverse of the crystal's electronic permittivity, and is half way between at 0.3 Å.", "A carrier that is widely spread in r²SCAN isn't shown to be localised in the hybrid. In so small a cell its exchange with itself and the size correction then make its level too deep, so that isn't settled.", "With r²SCAN, VASP also relaxed the states that are stable or nearly so in a larger supercell, of 168 atoms whose images lie 14.5 Å apart, and corrected them likewise. That changed their energies by −0.18 eV at +3, −0.18 eV at +2 and −0.17 eV at +1. DD-RSH-CAM wasn't run in that cell, and its energies at those charges are given the same changes.", "As the Fermi level rises through the gap, the defect's charge goes from +3 to +2, then +1, then 0. (+3/+2) lies 5.34 eV above the valence-band top and 0.72 eV below the conduction-band bottom. (+2/+1) isn't settled, and came out 5.65 eV above the valence-band top and 0.40 eV below the conduction-band bottom. (+1/0) isn't settled: at a charge of 0, its electron might trap itself in so polar a crystal, and no distortion that would trap it was calculated. It isn't known whether the defect can turn negative.", "Counting from the valence-band top, the study from r²SCAN's energies, in HSE06's gap of 4.7 eV, has (+3/+2) at 4.08 eV; (+2/+1) not settled; (+1/0) not settled. That puts (+3/+2) 0.61 eV below HSE06's conduction-band bottom. That study's energy at a charge of +2 isn't plain r²SCAN's, whose self-interaction tends to spread a carrier. The trapped electron's energy is taken from its orbital, as calculated in the same structure without that carrier. Not all of that study's levels are settled.", "At a charge of +3, it has 5 O at 2.02 to 2.20 Å, and one Ba atom has moved 0.9 Å away from it. At a charge of +2, with one unpaired electron and 49% of the atoms' spin on two Ba, it has 5 O at 2.04 to 2.24 Å, and one Ba atom has moved 0.9 Å away from it. At a charge of +1, it has 4 O at 1.99 to 2.23 Å.", "The defect's own relaxation in DD-RSH-CAM gained 0.05 eV at +3, 0.05 eV at +2 and 0.05 eV at +1. With self-interaction taken out, the study in r²SCAN traps an electron 0.61 eV from the conduction-band bottom, at a charge of +2. Methods can differ by half an eV or more on such a carrier, even on one structure.", "At a charge of +2 the defect can capture a hole from the valence-band top, which frees 5.34 eV. The atoms then move, by 2.3 amu^½ Å in mass-weighted distance, and give 0.60 eV to phonons, so the emission peaks at 4.74 eV. Of that relaxation, 0.30 eV is the correction for the cell's size, mostly for the ions' polarisation beyond it. The motion and its forces are only those within the cell. By the forces that set off that motion, the phonons' mean energy is 54 meV, and so the Huang–Rhys factor is 11. That makes the band 0.42 eV wide at half its height in the cold, and 0.48 eV at 300 K. The two states' parabolas cross 9.3 eV up, which is the classical barrier to capture without light. Any error in DD-RSH-CAM's gap passes into these energies. Stiff modes rule the phonons' mean energy, so the Huang–Rhys factor is a lower bound. This hybrid's light wasn't checked against measurement.", "The remaining notes are on the crystal's structure and ground state.", "Learned potentials relaxed some other structures of this formula and put them higher, and DFT didn't calculate them, so one may still be lower."]}, "run_times": {"this_property": ["Our DFT code, r²SCAN DFPT permittivity and Born charges with their ground state (28 atoms, 24 k-points, further k-points of its own for the field's response): 2.8 min on 4 vCPUs (Intel Xeon 6975P-C).", "Our DFT code, RPA@r²SCAN dielectric matrix at one q-point with its ground state (28 atoms, 3 k-points, 1,732 empty bands, 150 eV screening cutoff): 54 s on 16 vCPUs (AMD EPYC).", "Our DFT code, DD-RSH-CAM single point (28 atoms, 12 k-points): 2.3 min on 16 vCPUs (AMD EPYC).", "Our DFT code, DD-RSH-CAM's screened stand-in single point with band energies (28 atoms, 12 k-points, bands at 3 k-points): 4.2 min on 16 vCPUs (AMD EPYC).", "Our DFT code, r²SCAN single point (28 atoms, 24 k-points): 40 s on 4 vCPUs (Intel Xeon Platinum 8259CL).", "Our DFT code, HSE06 single point with band energies (28 atoms, 12 k-points, bands at 3 k-points): 2.3 min on 16 vCPUs (AMD EPYC).", "Our DFT code, r²SCAN single point with band energies (28 atoms, 48 k-points, bands at 4 k-points): 24 s on 4 vCPUs (AMD EPYC 9R45).", "Our DFT code, r²SCAN DFPT Γ-point phonons, permittivity and Born charges with their ground state (28 atoms, 24 k-points, further k-points of its own for the field's response): 7 s on one H100 GPU.", "pydefect, finite-size charge corrections, 53 runs: 2 to 7 s each on 4 vCPUs, summing to 2.4 min.", "Its runs, timed or not, include those on the perfect crystal, and the semilocal search for the defect's structures."]}}